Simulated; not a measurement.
{"formula": "Ga2Ge2O7", "space_group": "C2/m", "property": "orbital make-up of the electronic states", "method": {"name": "r²SCAN, with Löwdin's projections of the states", "program": "our DFT code", "known_error": "In our tests on 61 crystals, our DFT code and VASP agreed within 0.05 eV on a centre and 1 point on a share nine times in ten, but another choice of orbitals often changes a share by 10 to 60% of itself, and typically moves a centre by 0.1 eV, or by 0.3 for an early metal's d and 0.7 for a metal's p."}, "notes": ["Our DFT code projects the states on free atoms' orbitals, made orthogonal by Löwdin's method, and our own script averages over energy, so counts and shares are approximate.", "A shell's centre is the mean energy of the middle 80% of its filled states, over all its element's atoms, and its marks are the means around their 10% and 90% points. Its count includes its share of the bonds, so a formally empty shell has one too.", "What a shell has below the lowest energy that is counted, as in the 2s bands of N, O and F, is left out, so its count can be short.", "Energies are from the valence-band top, and states are counted down to −12 eV, or −17 for Ga 4s and Ge 4s. A shell may have gaps between its marks, so its centre is a mean and needn't be a level. Weight in a distant band can pull a mark far out, and the centre too.", "The shares of the highest filled and the lowest empty state are means over any states that are degenerate with them. Those within 0.3 eV can differ, since a flatter band nearby can outweigh that state.", "The rest of the states lies in shells that aren't named, such as most elements' outer s, or in no orbital, as between the atoms.", "The remaining notes are on the crystal's structure and ground state.", "The gap in r²SCAN is typically 20 to 30% too narrow, by our tests."], "caution": "The crystal's structure or ground state is in some doubt; see the notes after the results.", "structure": {"cell": {"a": 6.114, "b": 8.454, "c": 4.888, "beta": 101.78}, "sites": [["Ga", "4g", 0, 0.309, 0], ["Ge", "4i", 0.2488, 0, 0.3944], ["O", "2c", 0, 0, 0.5], ["O", "4i", 0.4291, 0, 0.7354], ["O", "8j", 0.2362, 0.1771, 0.2017]], "relaxed_in": "r²SCAN", "starting_structure": "a calculated one from the Open Quantum Materials Database"}, "values": {"filled_shells": {"Ga 4s": {"electrons_per_atom": 0.5, "centre_eV": -5.75, "lower_mark_eV": -7.5, "upper_mark_eV": -3.0}, "Ga 4p": {"electrons_per_atom": 0.7, "centre_eV": -3.48, "lower_mark_eV": -5.6, "upper_mark_eV": -1.5}, "Ge 4s": {"electrons_per_atom": 0.5, "centre_eV": -7.36, "lower_mark_eV": -8.8, "upper_mark_eV": -3.9}, "Ge 4p": {"electrons_per_atom": 0.9, "centre_eV": -4.11, "lower_mark_eV": -6.2, "upper_mark_eV": -1.9}, "O 2p": {"electrons_per_atom": 5.0, "centre_eV": -2.38, "lower_mark_eV": -6.0, "upper_mark_eV": -0.4}}, "shares_within_0.3_eV_of_the_valence_band_top_percent": {"O 2p": 97, "the rest": 2}, "shares_within_0.3_eV_of_the_conduction_band_bottom_percent": {"Ga 4s": 39, "Ge 4s": 23, "O 2p": 5, "Ga 4p": 2, "Ge 4p": 1, "the rest": 30}, "shares_of_the_highest_filled_state_percent": {"O 2p": 98, "the rest": 2}, "shares_of_the_lowest_empty_state_percent": {"Ga 4s": 42, "Ge 4s": 25, "O 2p": 1, "the rest": 31}}, "ground_state": {"method": "r²SCAN", "program": "our DFT code", "energy_above_hull_meV_per_atom": 82, "magnetic_order": "none"}, "notes_on_the_results": {"notes": ["The remaining notes are on the crystal's structure and ground state.", "Another structure of this formula, one built by analogy in space group C2/c, lies 47 meV per atom below the crystal."]}, "run_times": {"this_property": ["Our DFT code, r²SCAN single point with density of states (11 atoms, 150 k-points, 12×12×12 k-mesh for the density of states): 17 s on 16 vCPUs (AMD EPYC)."]}}